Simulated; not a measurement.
{"formula": "SnC2O4", "space_group": "C2/c", "property": "Seebeck coefficient against doping and temperature", "of": {"carriers": "electrons"}, "method": {"name": "Boltzmann equation at a constant relaxation time, on r²SCAN's bands with spin–orbit coupling and without rVV10", "program": "The DFT code and BoltzTraP2 26.3.1", "known_error": "In our only tests with gaps over 1 eV in r²SCAN, on three oxides and TiCoSb, whose gaps reach 2.2 eV, it fell short of all 14 measured coefficients, typically by a third."}, "notes": ["BoltzTraP2 interpolated the bands from 404 k-points that symmetry leaves distinct, and misses further points near the edges by about 1 meV.", "Each mass is that of one parabolic band with as many electrons and the same conductivity or Seebeck coefficient.", "The values without an axis are for grains of all orientations side by side. In so low a symmetry the axes are the conductivity's principal ones, which are found anew at each doping and temperature.", "While one sign of carrier conducts, the coefficient depends on how the relaxation time changes with energy, and not on its length. The second set of values has scattering in proportion to the density of states, which in doped crystals missed measurements by more, nearly always falling short, and sometimes had the wrong sign.", "Doping only moves the Fermi level in the static crystal's bands, which is crude at 10²¹ per cm³. Phonon drag and polarons are left out, and whether the crystal can be so doped or so heated isn't calculated.", "The remaining notes are on the crystal's structure and ground state.", "The gap in r²SCAN+rVV10 is typically 20 to 30% too narrow, by our tests."], "caution": "Some of these results are doubtful; see the notes after them.", "values": {"net_doping_per_cm3": [1e+18, 1e+19, 1e+20, 1e+21], "seebeck_coefficient_microvolt_per_K": {"300 K": [-740, -542, -345, -154], "600 K": [-802, -604, -406, -208], "900 K": [-829, -630, -432, -232]}, "seebeck_coefficient_with_scattering_by_density_of_states_microvolt_per_K": {"300 K": [-684, -486, -290, -113], "600 K": [-772, -574, -376, -183], "900 K": [-815, -616, -418, -222]}, "seebeck_coefficient_by_axis_microvolt_per_K": {"best conducting": {"300 K": [-740, -542, -344, -152], "600 K": [-795, -596, -398, -199], "900 K": [-820, -622, -423, -223]}, "second": {"300 K": [-736, -538, -340, -155], "600 K": [-820, -622, -424, -229], "900 K": [-850, -651, -453, -254]}, "third": {"300 K": [-747, -549, -352, -161], "600 K": [-802, -604, -405, -206], "900 K": [-824, -626, -427, -227]}}, "conductivity_over_relaxation_time_1e18_per_ohm_m_s": {"300 K": [0.0053, 0.053, 0.53, 4.6], "600 K": [0.0035, 0.035, 0.35, 3.2], "900 K": [0.0026, 0.026, 0.26, 2.4]}, "conductivity_over_relaxation_time_by_axis_1e18_per_ohm_m_s": {"best conducting": {"300 K": [0.0094, 0.094, 0.93, 8.2], "600 K": [0.006, 0.06, 0.6, 5.4], "900 K": [0.0043, 0.043, 0.42, 3.9]}, "second": {"300 K": [0.0037, 0.037, 0.37, 3.1], "600 K": [0.0026, 0.026, 0.26, 2.4], "900 K": [0.0021, 0.021, 0.21, 2.0]}, "third": {"300 K": [0.0029, 0.029, 0.28, 2.6], "600 K": [0.002, 0.02, 0.19, 1.8], "900 K": [0.0014, 0.014, 0.14, 1.3]}}, "fermi_level_above_the_conduction_band_bottom_eV": {"300 K": [-0.16, -0.1, -0.04, 0.03], "600 K": [-0.39, -0.27, -0.15, -0.02], "900 K": [-0.62, -0.45, -0.27, -0.08]}, "conductivity_mass_in_electron_masses": {"300 K": [5.3, 5.3, 5.4, 6.1], "600 K": [8.0, 8.0, 8.1, 8.8], "900 K": [11, 11, 11, 12]}, "seebeck_mass_in_electron_masses": {"300 K": [6.8, 6.8, 6.7, 6.3], "600 K": [5.5, 5.5, 5.4, 5.1], "900 K": [4.5, 4.5, 4.5, 4.2]}, "highest_power_factor_over_relaxation_time_1e10_W_per_m_K2_s": {"300 K": 11, "600 K": 14, "900 K": 13}, "doping_at_that_power_factor_per_cm3": {"300 K": 7e+20, "600 K": 1e+21, "900 K": 1e+21}, "seebeck_coefficient_at_that_power_factor_microvolt_per_K": {"300 K": -178, "600 K": -208, "900 K": -232}, "gap_of_these_bands_eV": 2.84}, "structure": {"cell": {"a": 10.261, "b": 5.421, "c": 8.166, "beta": 124.76}, "sites": [["Sn", "4e", 0, 0.1245, 0.25], ["C", "8f", 0.1975, 0.2979, 0.0327], ["O", "8f", 0.066, 0.1904, 0.9596], ["O", "8f", 0.2482, 0.4735, 0.152]], "relaxed_in": "r²SCAN+rVV10", "starting_structure": "a calculated one from the Materials Project"}, "ground_state": {"method": "r²SCAN+rVV10", "program": "dft", "energy_above_hull_meV_per_atom": 170, "magnetic_order": "none"}, "notes_on_the_results": {"notes": ["The electrons are so heavy that they may hop rather than move in bands, which the calculation assumes.", "The bands have a gap of 2.84 eV, against a gap of 2.84 eV without spin–orbit coupling.", "Within 0.3 eV of their bottom, the conduction bands have minima at a point near k = (1, 0.26, 0) (2 valleys) and at a point near k = (0.74, 0, −0.12) (2 valleys, 0.13 eV higher). Here k is in the reciprocal axes of the conventional cell. Valleys with a barrier of under 15 meV between them count as one.", "The highest power factor is sought among the dopings of 10¹⁷ to 10²¹ per cm³ that give the coefficient the carriers' own sign, and leave the Fermi level within 0.5 eV of the gap. At 600 and 900 K it is still rising at one of those limits."]}, "run_times": {"this_property": ["r²SCAN single point (14 atoms, 60 k-points): 7 s on 4 vCPUs (AMD EPYC).", "r²SCAN single point (14 atoms, 240 k-points): 8 s on 16 vCPUs (AMD EPYC).", "r²SCAN single point with band energies (14 atoms, 60 k-points, bands at 107 k-points): 8 s on 16 vCPUs (AMD EPYC).", "r²SCAN single point with band energies, 2 runs (14 atoms, 60 k-points): 9 s (bands at 15 k-points) and 13 s (bands at 39 k-points) on 4 vCPUs (AMD EPYC).", "r²SCAN+SOC single point with band energies, 3 runs (14 atoms, 60 k-points): from 11 s (bands at 69 k-points) to 42 s (bands at 283 k-points) on 16 vCPUs (AMD EPYC), summing to 71 s.", "BoltzTraP2, band interpolation and Boltzmann transport (14 atoms, 4 bands, 404 irreducible k-points): 6 s on 4 vCPUs (AMD EPYC).", "BoltzTraP2, band interpolation and search for valleys (14 atoms, 4 bands, 404 irreducible k-points): 4 s on 4 vCPUs (AMD EPYC).", "Together these used 26 vCPU-minutes."]}}